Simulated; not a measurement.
{"formula": "C10H5Cl2NO2", "space_group": "P-1", "property": "Bader charges", "method": {"name": "r²SCAN+rVV10, with Bader's analysis of the density", "program": "our DFT code", "known_error": "In our tests on over 100 crystals, our DFT code's and VASP's mean charges of an element differed by 0.01 e in the median, and by about 0.3 e at most, in perchlorates, where our DFT code's match a calculation with all the electrons."}, "notes": ["Sites are numbered by element in the order of the structure's list, and are given only where an element's atoms differ by 0.05 e or more.", "A Bader charge is not an oxidation state: in a salt it's usually smaller, and in an alloy it also counts how the atoms share the space.", "Our own script averages the atoms' charges, and gives any maximum of the density on a bond between two like atoms of a non-metal or metalloid to those atoms.", "The remaining notes are on the crystal's structure and ground state.", "In a crystal of molecules, the gap in r²SCAN+rVV10 was typically 35 to 45% narrower than by G₀W₀ in our tests."], "structure": {"cell": {"a": 7.344, "b": 8.371, "c": 8.632, "alpha": 103.41, "beta": 94.63, "gamma": 118.73}, "sites": [["C", "2i", 0.1308, 0.0838, 0.33], ["C", "2i", 0.1587, 0.4525, 0.7595], ["C", "2i", 0.2205, 0.645, 0.7823], ["C", "2i", 0.211, 0.291, 0.3495], ["C", "2i", 0.2153, 0.4123, 0.4972], ["C", "2i", 0.2821, 0.723, 0.6592], ["C", "2i", 0.2813, 0.6065, 0.5121], ["C", "2i", 0.2806, 0.3691, 0.2266], ["C", "2i", 0.346, 0.6774, 0.3807], ["C", "2i", 0.3485, 0.5614, 0.2411], ["H", "2i", 0.1046, 0.1407, 0.6453], ["H", "2i", 0.109, 0.389, 0.8561], ["H", "2i", 0.3309, 0.8708, 0.6736], ["H", "2i", 0.3911, 0.8238, 0.391], ["H", "2i", 0.3992, 0.6145, 0.14], ["O", "2i", 0.0702, 1.0105, 0.6607], ["O", "2i", 0.2419, 0.0136, 0.3093], ["N", "2i", 0.1581, 0.3415, 0.6235], ["Cl", "2i", 0.2229, 0.7794, 0.9677], ["Cl", "2i", 0.2736, 0.2275, 0.0425]], "relaxed_in": "r²SCAN+rVV10", "starting_structure": "a measured one from the Crystallography Open Database"}, "values": {"mean_charges_e": {"C": 0.31, "H": 0.21, "O": -1.22, "N": -1.32, "Cl": -0.21}, "charges_of_unlike_sites_e": {"C1": 1.73, "C2": 0.64, "C3": 0.07, "C4": 0.03, "C5": 0.52, "C6": 0.04, "C7": 0.01, "C8": 0.06, "C9": 0.0, "C10": 0.01, "H1": 0.63, "H2": 0.11, "H3": 0.12, "H4": 0.1, "H5": 0.09}, "mean_basin_volumes_Å3": {"C": 8.9, "H": 5.3, "O": 17.0, "N": 13.6, "Cl": 28.1}}, "ground_state": {"method": "r²SCAN+rVV10", "program": "our DFT code", "energy_above_hull_meV_per_atom": 262, "magnetic_order": "none"}, "notes_on_the_results": {"notes": ["The remaining notes are on the crystal's structure and ground state.", "Its volume ends 7% smaller than in the measured structure from which it began. The calculation leaves out thermal and zero-point expansion."]}, "run_times": {"this_property": ["Our DFT code, r²SCAN+rVV10 single point with Bader charges (40 atoms, 100 k-points): 32 s on 16 vCPUs (Intel Xeon)."]}}